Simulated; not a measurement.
{"series": "CH2C(O)NC*, on the clean faces of conductors", "what_changes": "the face", "about": "These values are gathered from the members' own records, and the series may have further members that aren't given here. A pair of members is compared in the methods that have both. The methods disagree on it if two put it in opposite orders, each by more than any stated margin, and it's otherwise too close to tell if one is within that margin. Signs are counted likewise. A percentage is null where the mean size is within the margin. Agreement between methods doesn't show that they're right.", "quantities": [{"quantity": "the energy of 3 CH4(g) + NH3(g) + H2O(g) → CH2C(O)NC* + 7.5 H2(g), in eV", "methods_and_checks": ["Plane-wave PAW DFT. rev-vdW-DF2 made the structures and vibrations, from starts that learned potentials proposed, and r²SCAN+rVV10, optB88-vdW and RPBE are single points on those structures. optB88-vdW is close kin to rev-vdW-DF2, so their agreement shows little, and RPBE has no dispersion, so it binds large fragments too weakly. A star marks what is adsorbed. Each fragment is alone in its cell on a clean face, where a film that grows is crowded and rough. Energies are electronic, with no zero-point energy unless they say so. Against 9 binding energies of H, O and small molecules on Ru, Rh and Ir, derived from measurements, the mean absolute error was 0.33 eV (29% of the mean size) in rev-vdW-DF2, 0.49 (43%) in r²SCAN+rVV10, 0.33 (29%) in optB88-vdW and 0.29 (25%) in RPBE. In rev-vdW-DF2, all of them were too strong. RPBE's error is mostly that of NH₃ and two alkanes, which it binds too weakly or not at all. In rev-vdW-DF2, 7 differences between them of over 0.2 eV (0.61 on average) were 25% off, and 100% had the right sign. So rev-vdW-DF2 missed our pass mark (0.2 eV and 25%, with differences under 50% off and 85% right in sign). Trends between faces are barely tested. No measured case had a halogen, a precursor or a large ligand, or was on Mo or a compound."], "members": [{"member": "Ni(111)", "rev-vdW-DF2": 4.67, "r²SCAN+rVV10": 5.08, "optB88-vdW": 4.6, "RPBE": 6.42}, {"member": "Ru(10-15)", "rev-vdW-DF2": 2.92, "r²SCAN+rVV10": 3.25, "optB88-vdW": 2.94, "RPBE": 4.62}], "agreement": {"margin": 0.05, "all methods but RPBE": {"on_each_member's_sign": {"agree": 2, "disagree": 0}, "on_each_pair's_order": {"agree": 1, "disagree": 0}}, "all methods": {"on_each_member's_sign": {"agree": 2, "disagree": 0}, "on_each_pair's_order": {"agree": 1, "disagree": 0}}, "r²SCAN+rVV10 against rev-vdW-DF2": {"on_each_member's_sign": {"agree": 2, "disagree": 0}, "on_each_pair's_order": {"agree": 1, "disagree": 0}, "mean_difference": 0.37, "mean_absolute_difference_as_percent_of_the_mean_size": 9.7, "mean_absolute_difference_in_changes_between_members_as_percent_of_their_mean_size": 4.6}, "optB88-vdW against rev-vdW-DF2": {"on_each_member's_sign": {"agree": 2, "disagree": 0}, "on_each_pair's_order": {"agree": 1, "disagree": 0}, "mean_difference": -0.025, "mean_absolute_difference_as_percent_of_the_mean_size": 1.2, "mean_absolute_difference_in_changes_between_members_as_percent_of_their_mean_size": 5.1}, "RPBE against rev-vdW-DF2": {"on_each_member's_sign": {"agree": 2, "disagree": 0}, "on_each_pair's_order": {"agree": 1, "disagree": 0}, "mean_difference": 1.73, "mean_absolute_difference_as_percent_of_the_mean_size": 45.5, "mean_absolute_difference_in_changes_between_members_as_percent_of_their_mean_size": 2.9}}}]}